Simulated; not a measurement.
{"formula": "La2RhIrGa", "space_group": "P4/nmm", "property": "Mössbauer parameters", "of": {"nucleus": "193Ir"}, "method": {"name": "r²SCAN", "program": "dft", "known_error": "These runs use's own PAW data, which differ from the ground state's."}, "notes": ["Spin–orbit coupling is left out, which can move the gradients at and beside Ir. In our tests it moved some heavy elements' by next to nothing, and Bi's in Bi₂Se₃ by over half."], "values": {"sites": {"Ir": {"isomer_shift_mm_per_s": 3.5, "quadrupole_splitting_mm_per_s": 2.66, "Vzz_1e21_V_per_m2": 17.2, "asymmetry": 0, "Vzz_axis": "along c (towards a neighbouring La)"}}}, "structure": {"origin_choice": 2, "cell": {"a": 4.278, "c": 13.254}, "sites": [["La", "2c", 0.25, 0.25, 0.179], ["La", "2c", 0.25, 0.25, 0.6035], ["Rh", "2a", 0.75, 0.25, 0], ["Ir", "2c", 0.25, 0.25, 0.3817], ["Ga", "2c", 0.25, 0.25, 0.9029]], "relaxed_in": "r²SCAN", "starting_structure": "a calculated one from the Alexandria database"}, "ground_state": {"method": "r²SCAN", "program": "dft", "energy_above_hull_meV_per_atom": 42, "magnetic_order": "none"}, "notes_on_the_results": {"notes": ["The parameters are for atoms at rest. Velocities are for the γ ray of 73 keV. The splitting has the sign of eQVzz, for the ground level's tabulated quadrupole moment Q of +751 mb (Stone, IAEA, INDC(NDS)-0833, 2021).", "By Löwdin's projections in the DFT code, Ir's d orbitals hold 8.21 electrons, and dxy + dx²−y² − (dxz + dyz)/2 − dz² is +0.10, with z along the axis of Vzz. These counts move charge from anions to cations, so they compare only between sites with like neighbours, and to about 0.03 electron. A positive imbalance makes Vzz more positive, but uneven p orbitals, which aren't counted, often outweigh it.", "The isomer shift is against Ir metal, from the density at the nucleus by a straight line that is fitted to the measured shifts of 7 sites. So few sites make the known error itself unsure, and five of them are complex ions, which we calculated in salts of our own choice."]}, "run_times": {"this_property": ["r²SCAN single point with electric field gradients (10 atoms, 1,600 k-points): 3.1 min on 4 vCPUs (Intel Xeon).", "r²SCAN single point with electric field gradients on a coarser k-mesh as a check (10 atoms, 768 k-points): 66 s on 4 vCPUs (Intel Xeon).", "r²SCAN single point (10 atoms, 384 k-points): 28 s on 4 vCPUs (AMD EPYC).", "Together these used 19 vCPU-minutes."]}}